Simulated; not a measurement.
{"formula": "La2Pd3InAl4", "space_group": "P-4m2", "property": "orbital make-up of the electronic states", "method": {"name": "r²SCAN, with Löwdin's projections of the states", "program": "our DFT code", "known_error": "In our tests on 61 crystals, our DFT code and VASP agreed within 0.05 eV on a centre and 1 point on a share nine times in ten, but another choice of orbitals often changes a share by 10 to 60% of itself, and typically moves a centre by 0.1 eV, or by 0.3 for an early metal's d and 0.7 for a metal's p."}, "notes": ["Our DFT code projects the states on free atoms' orbitals, made orthogonal by Löwdin's method, and our own script averages over energy, so counts and shares are approximate.", "A shell's centre is the mean energy of the middle 80% of its filled states, over all its element's atoms, and its marks are the means around their 10% and 90% points. Its count includes its share of the bonds, so a formally empty shell has one too.", "Energies are from the Fermi level, and states are counted down to −12 eV, or −17 for La 5d, In 5s, In 5p and Al 3p. A shell may have gaps between its marks, so its centre is a mean and needn't be a level. Weight in a distant band can pull a mark far out, and the centre too.", "Densities of states are of both spins, and are converged to about 5%, except beside narrow peaks and in dips. Those at the Fermi level are averaged over about 0.1 eV, so beside a steep edge they take in its tail.", "The rest of the states lies in shells that aren't named, such as most elements' outer s, or in no orbital, as between the atoms. Most metals' empty p shells aren't projected on, so their neighbours' counts and shares take in part of that weight.", "The d shell of La is wide enough to take in part of the neighbours' states, so its weight in the filled states and at the Fermi level can be too high.", "The f shell of La is empty in the free atom, so its count is mixed in from other states, and its weight in the filled states and at the Fermi level depends much on the projection.", "These states are calculated without spin–orbit coupling, which would split In 5p."], "values": {"filled_shells": {"La 5d": {"electrons_per_atom": 2.1, "centre_eV": -2.1, "lower_mark_eV": -5.8, "upper_mark_eV": -0.2}, "La 4f": {"electrons_per_atom": 0.1, "centre_eV": -1.66, "lower_mark_eV": -4.4, "upper_mark_eV": -0.2}, "Pd 4d": {"electrons_per_atom": 9.3, "centre_eV": -3.46, "lower_mark_eV": -4.6, "upper_mark_eV": -2.1}, "In 5s": {"electrons_per_atom": 1.0, "centre_eV": -6.36, "lower_mark_eV": -8.3, "upper_mark_eV": -2.0}, "In 5p": {"electrons_per_atom": 2.2, "centre_eV": -3.04, "lower_mark_eV": -6.2, "upper_mark_eV": -0.6}, "Al 3p": {"electrons_per_atom": 2.1, "centre_eV": -2.53, "lower_mark_eV": -6.1, "upper_mark_eV": -0.3}}, "states_at_the_fermi_level_per_eV_per_atom": 0.59, "mean_states_per_eV_per_atom_in_ranges_from_the_fermi_level": {"−1.5 to 0 eV": 0.56, "−0.3 to 0 eV": 0.7, "0 to 0.3 eV": 0.57, "0 to 1.5 eV": 0.39}, "shares_at_the_fermi_level_percent": {"Al 3p": 40, "La 5d": 33, "Pd 4d": 11, "In 5p": 5, "La 4f": 3, "the rest": 9}, "states_at_the_fermi_level_per_eV_per_atom_of_its_element": {"La 5d": 0.97, "La 4f": 0.075, "Pd 4d": 0.21, "In 5s": 0.015, "In 5p": 0.28, "Al 3p": 0.59}}, "structure": {"cell": {"a": 4.386, "c": 10.723}, "sites": [["La", "2g", 0, 0.5, 0.2572], ["Pd", "1a", 0, 0, 0], ["Pd", "2g", 0, 0.5, 0.6215], ["In", "1b", 0.5, 0.5, 0], ["Al", "1c", 0.5, 0.5, 0.5], ["Al", "1d", 0, 0, 0.5], ["Al", "2g", 0, 0.5, 0.8536]], "relaxed_in": "r²SCAN", "starting_structure": "a calculated one from the Alexandria database"}, "ground_state": {"method": "r²SCAN", "program": "our DFT code", "energy_above_hull_meV_per_atom": 63, "magnetic_order": "none"}, "notes_on_the_results": {"notes": ["Within 1.5 eV of the Fermi level the density of states, per eV and atom and averaged over about 0.1 eV, is highest (0.78) at −0.25 eV. It stays above half of that from −1.33 to +0.53 eV. Within 1.5 eV of the Fermi level it is lowest (0.29) at +1.40 eV."]}, "run_times": {"this_property": ["Our DFT code, r²SCAN single point with density of states (10 atoms, 256 k-points, 1,350-point k-mesh for the density of states): 24 s on 16 vCPUs (AMD EPYC)."]}}